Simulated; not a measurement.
{"formula": "Na2CuH3", "space_group": "Cmce", "property": "point defect", "of": {"defect": "Cu on Na's site", "site": ["Na", "8f", 0, 0.0472, 0.1527]}, "method": {"name": "HSE06 supercell at one k-point, with the atoms held where r²SCAN left them after a search in PBEsol, and corrected for its size", "program": "VASP 6.6.1, with our DFT code for the band gap and the permittivities, and pydefect 0.10.1 for the correction", "known_error": "This sort of defect wasn't checked systematically, but donors' levels deeper than 0.1 eV were 0.3 eV from measured ones on average, and anion vacancies' 0.5 eV; it binds localised holes less deeply than our study in r²SCAN, by up to 2 eV in the widest gaps."}, "notes": ["An electron that might trap itself beside it wasn't sought.", "The remaining notes are on the crystal's structure and ground state.", "The gap in r²SCAN is typically 20 to 30% too narrow, by our tests."], "caution": "Some of these results are doubtful; see the notes after them.", "structure": {"cell": {"a": 5.058, "b": 9.865, "c": 11.423}, "sites": [["Na", "8f", 0, 0.0472, 0.1527], ["Na", "8f", 0, 0.1508, 0.5708], ["Cu", "8f", 0, 0.2462, 0.3298], ["H", "8e", 0.25, 0.303, 0.25], ["H", "8f", 0, 0.0868, 0.366], ["H", "8f", 0, 0.1553, 0.9456]], "relaxed_in": "r²SCAN", "starting_structure": "a guess, made by putting other elements into another crystal's structure, and relaxing or resizing it with learned potentials"}, "values": {"stable_charges": null, "transition_levels": null}, "ground_state": {"method": "r²SCAN", "program": "our DFT code", "energy_above_hull_meV_per_atom": 0, "magnetic_order": "none"}, "notes_on_the_results": {"notes": ["Charges from +2 to −2 were calculated, in a supercell of 96 atoms whose images lie 10.1 Å apart. There, at one mean-value k-point, away from Γ, VASP relaxed 20 defect structures with PBEsol, and then, with r²SCAN, the best at each charge that the defect held. A relaxation stops, often at its first step in the second functional, once it is predicted to gain under 4 meV more in the first or 8 meV in the second, and that gain is counted. One that runs out of steps may have up to 50 meV left. The size correction (after Kumagai and Oba) uses a static permittivity of 9.9 to 12.4 by axis. Of two sites it is on the one that is lowest at a charge of 0, by 0.43 eV in PBEsol. Its other charges were started only there, and on another site its levels may differ.", "VASP then ran HSE06 on six of the defect's structures and on the perfect cell, with the atoms held. Those are the states that were stable in r²SCAN or might become so, with any other spin that lay lowest in PBEsol but that neither of the two could hold, and the hybrid hasn't tested any other charge. The valence-band top is the perfect cell's highest level, moved by r²SCAN's step from its k-point to the true top, and the gap of 3.6 eV is HSE06's by our DFT code.", "Its levels in HSE06 aren't settled, since the study in r²SCAN, with self-interaction taken out, traps a hole on it, and the hybrid binds it less than that study does, and by under 0.6 eV if at all, on a structure from that study.", "Counting from the valence-band top, the study from r²SCAN's energies, in the same gap, has (+1/0) at 0.36 eV; (0/−2) at 3.04 eV. That study's energy at a charge of +1 isn't plain r²SCAN's, whose self-interaction tends to spread a carrier. The trapped hole's energy is taken from its orbital, as calculated in the same structure without that carrier.", "These further numbers aren't settled. By HSE06's own states, at +2, +1, 0, −1 and −2, the metastable (+1/0) lies 0.01 eV above the valence-band top, (+2/0) lies 0.01 eV above the valence-band top and (0/−2) lies 0.58 eV below the conduction-band bottom. At a charge of +1 another structure lies 0.11 eV lower, but there a carrier has a wide orbital, which in so small a cell gains too much by exchange with itself.", "The remaining notes are on the crystal's structure and ground state.", "Learned potentials relaxed some other structures of this formula and put them higher, and DFT didn't calculate them, so one may still be lower."]}, "run_times": {"this_property": ["Our DFT code, r²SCAN single point (24 atoms, 30 k-points): 9 s on 4 vCPUs (Intel Xeon).", "Our DFT code, HSE06 single point with band energies (24 atoms, 30 k-points, bands at 2 k-points): 54 s on 16 vCPUs (AMD EPYC).", "Our DFT code, r²SCAN single point with band energies (24 atoms, 108 k-points, bands at 4 k-points): 18 s on 4 vCPUs (Intel Xeon).", "Our DFT code, r²SCAN DFPT Γ-point phonons, permittivity and Born charges with their ground state (24 atoms, 81 k-points, further k-points of its own for the field's response): 84 s on 16 vCPUs (Intel Xeon).", "pydefect, finite-size charge corrections, 28 runs: 2 to 6 s each on 4 vCPUs, summing to 71 s.", "Its runs, timed or not, include those on the perfect crystal, and the semilocal search for the defect's structures."]}}